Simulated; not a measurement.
{"formula": "BaSrVS4", "space_group": "P2_1/m", "property": "band gap and magnetic moments under pressure", "method": {"name": "r²SCAN+rVV10, from cells of slightly less and more volume with the shape and atoms relaxed, at 0 K", "program": "dft", "known_error": "In our tests of r²SCAN on nine mostly stiff crystals without moments, the gap's dE/d ln V was on average 1.0 eV from the measured one and its dE/dP 7 meV per GPa, though a soft crystal's error per GPa can be many times that, and those tests say nothing of a magnet's slopes."}, "notes": ["The remaining notes are on the crystal's structure and ground state.", "r²SCAN+rVV10 can choose the wrong magnetic order, or give one to a crystal that really has none."], "caution": "The crystal's structure or ground state is in some doubt; see the notes after the results.", "structure": {"cell": {"a": 6.709, "b": 6.574, "c": 8.678, "beta": 108.63}, "sites": [["Ba", "2e", 0.213, 0.25, 0.4254], ["Sr", "2e", 0.2781, 0.25, 0.9527], ["V", "2e", 0.7135, 0.25, 0.8028], ["S", "2e", 0.8899, 0.25, 0.0634], ["S", "2e", 0.9149, 0.25, 0.6432], ["S", "4f", 0.5073, 0.0054, 0.2546]], "relaxed_in": "r²SCAN+rVV10", "starting_structure": "a calculated one from the Alexandria database"}, "values": {"gap_slope_with_pressure_meV_per_GPa": null, "gap_slope_with_log_volume_eV": null, "least_direct_gap_slope_with_log_volume_eV": null, "log_moment_slope_with_log_volume": null, "hydrostatic_bulk_modulus_GPa": null}, "ground_state": {"method": "r²SCAN+rVV10", "program": "dft", "energy_above_hull_meV_per_atom": 41, "band_gap_eV": 0.14, "magnetic_order": "ferromagnetic", "kind_of_order_is_decided_in_this_method": false}, "notes_on_the_results": {"notes": ["Under pressure the cell's shape doesn't follow smoothly, so the numbers that follow may be far off, and don't count as results. With 1% less and more volume (steps of 0.01 in ln V), and the shape and atoms relaxed, in the same magnetic order, the pressure changes by +0.36 and −0.34 GPa, which is a bulk modulus of 34.9 GPa. Each 1% of volume changes a by 0.51%, b by 0.43% and c by 0.00%, and the angles too. The r²SCAN+rVV10 gap changes by −25 meV when squeezed and by +47 meV when stretched. Those make no single slope. The squeezed side alone gives a dE/d ln V of 2.49 eV and the stretched side 4.74, and neither counts as a result. The least direct gap changes by −11 meV when squeezed and by +32 meV when stretched. Those make no single slope. The squeezed side alone gives a dE/d ln V of 1.15 eV and the stretched side 3.19, and neither counts as a result. The integral of the spin density's size, which is 0.19 μB per atom, changes by −0.18% when squeezed and by +0.18% when stretched, so d ln m/d ln V is 0.18. The net moment doesn't change.", "The remaining notes are on the crystal's structure and ground state.", "The magnetic order is undecided, since an order that lay near or below parallel spins in rougher runs has no final run on this structure.", "A distortion to a lower symmetry strains the crystal by up to 0.5% and shifts atoms by up to 0.03 Å, which is averaged out in the structure that is given.", "Calculated moments can open a gap as narrow as this crystal's in one that is really a metal, as r²SCAN's do in TaSe₂, though a real gap may also be wider."]}, "run_times": {"this_property": ["r²SCAN+rVV10 relaxation in a fixed cell, 11 runs (28 atoms, 64 k-points, spin-polarised): from 59 s (1 step) to 4.2 min (6 steps) on 16 vCPUs (AMD EPYC), summing to 31 min.", "r²SCAN+rVV10 single point, 2 runs (14 atoms, 96 k-points, spin-polarised): 22 to 23 s each on 16 vCPUs (AMD EPYC).", "r²SCAN+rVV10 single point with band energies, 3 runs (14 atoms, 96 k-points, spin-polarised): from 41 s (bands at 199 k-points) to 51 s (bands at 198 k-points) on 16 vCPUs (AMD EPYC), summing to 2.2 min.", "Together these used 9.0 vCPU-hours."]}}